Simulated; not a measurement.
{"formula": "GaN", "space_group": "Fm-3m", "property": "Seebeck coefficient against doping and temperature", "of": {"carriers": "holes"}, "method": {"name": "Boltzmann equation at a constant relaxation time, on HSE06's bands with spin–orbit coupling, as our own script fitted them to its levels and r²SCAN's", "program": "The DFT code and BoltzTraP2 26.3.1", "known_error": "In our only tests with gaps over 1 eV in r²SCAN, on three oxides and TiCoSb, whose gaps reach 2.2 eV, it fell short of all 14 measured coefficients, typically by a third."}, "notes": ["BoltzTraP2 interpolated the bands from 465 k-points that symmetry leaves distinct, and misses further points near the edges by about 1 meV.", "Each mass is that of one parabolic band with as many holes and the same conductivity or Seebeck coefficient.", "While one sign of carrier conducts, the coefficient depends on how the relaxation time changes with energy, and not on its length. The second set of values has scattering in proportion to the density of states, which in doped crystals missed measurements by more, nearly always falling short, and sometimes had the wrong sign.", "Doping only moves the Fermi level in the static crystal's bands, which is crude at 10²¹ per cm³. Phonon drag and polarons are left out, and whether the crystal can be so doped or so heated isn't calculated.", "The remaining notes are on the crystal's structure and ground state.", "A real form can lie above another if it is made at high pressure or temperature. DFT can also misrank two forms, as r²SCAN puts rutile above anatase, and hcp Co above bcc.", "The gap in r²SCAN is typically 20 to 30% too narrow, by our tests."], "caution": "Some of these results are doubtful; see the notes after them.", "values": {"net_doping_per_cm3": [1e+18, 1e+19, 1e+20, 1e+21], "seebeck_coefficient_microvolt_per_K": {"300 K": [714, 516, 320, 142], "600 K": [808, 610, 412, 221], "900 K": [858, 660, 462, 266]}, "seebeck_coefficient_with_scattering_by_density_of_states_microvolt_per_K": {"300 K": [660, 462, 268, 102], "600 K": [754, 556, 359, 173], "900 K": [811, 613, 416, 225]}, "conductivity_over_relaxation_time_1e18_per_ohm_m_s": {"300 K": [0.047, 0.47, 4.7, 47], "600 K": [0.047, 0.47, 4.7, 47], "900 K": [0.045, 0.45, 4.5, 45]}, "fermi_level_below_the_valence_band_top_eV": {"300 K": [-0.15, -0.09, -0.03, 0.06], "600 K": [-0.35, -0.23, -0.11, 0.02], "900 K": [-0.58, -0.4, -0.22, -0.03]}, "conductivity_mass_in_electron_masses": {"300 K": [0.6, 0.6, 0.6, 0.6], "600 K": [0.6, 0.6, 0.6, 0.61], "900 K": [0.62, 0.62, 0.62, 0.62]}, "seebeck_mass_in_electron_masses": {"300 K": [5.5, 5.5, 5.5, 5.7], "600 K": [5.7, 5.7, 5.7, 5.8], "900 K": [5.6, 5.6, 5.6, 5.6]}, "highest_power_factor_over_relaxation_time_1e10_W_per_m_K2_s": {"300 K": 95, "600 K": 230, "900 K": 320}, "doping_at_that_power_factor_per_cm3": {"300 K": 1e+21, "600 K": 1e+21, "900 K": 1e+21}, "seebeck_coefficient_at_that_power_factor_microvolt_per_K": {"300 K": 142, "600 K": 221, "900 K": 266}, "gap_of_these_bands_eV": 1.9}, "structure": {"cell": {"a": 4.217}, "sites": [["Ga", "4a", 0, 0, 0], ["N", "4b", 0.5, 0.5, 0.5]], "relaxed_in": "r²SCAN", "starting_structure": "a calculated one from the Materials Project"}, "ground_state": {"method": "r²SCAN", "program": "dft", "energy_above_hull_meV_per_atom": 475, "magnetic_order": "none"}, "notes_on_the_results": {"notes": ["The bands are r²SCAN's, corrected by a fit to HSE06's own levels at 68 k-points. Near the edges the fit misses a point that is left out of it by about 1 meV, on average.", "The bands have a gap of 1.90 eV, against a gap of 1.16 eV in r²SCAN with spin–orbit coupling.", "Within 0.3 eV of their top, the valence bands have maxima at a point near k = (0.35, 0.35, 0) (12 valleys). Here k is in the reciprocal axes of the conventional cell. Valleys with a barrier of under 15 meV between them count as one.", "The highest power factor is sought among the dopings of 10¹⁷ to 10²¹ per cm³ that give the coefficient the carriers' own sign, and leave the Fermi level within 0.5 eV of the gap. At 300, 600 and 900 K it is still rising at one of those limits.", "The remaining notes are on the crystal's structure and ground state.", "The crystal lies 475 meV per atom above another structure of this formula, one from the Materials Project in space group P6_3mc."]}, "run_times": {"this_property": ["r²SCAN+SOC single point with band energies, 6 runs (2 atoms, 8×8×8 k-mesh): from 4 s (bands at 20 k-points) to 9 s (bands at 252 k-points) on 4 vCPUs (AMD EPYC), summing to 35 s.", "Gaussian-process model of a hybrid's correction to the bands, 3 runs: 2 s each on 4 vCPUs (Intel Xeon), summing to 6 s.", "HSE06+SOC single point with band energies, 2 runs (2 atoms, 7×7×7 k-mesh, light settings): 9 s (bands at 20 k-points) and 11 s (bands at 28 k-points) on 16 vCPUs (AMD EPYC).", "BoltzTraP2, band interpolation and Boltzmann transport (2 atoms, 4 bands, 465 irreducible k-points): 69 s on 4 vCPUs (Intel Xeon).", "BoltzTraP2, band interpolation and search for valleys (2 atoms, 4 bands, 465 irreducible k-points): 75 s on 4 vCPUs (Intel Xeon).", "Together these used 18 vCPU-minutes."]}}